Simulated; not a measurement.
{"formula": "Ca2Pd4Ge3", "space_group": "Cmce", "property": "relaxed structure and formation energy", "method": {"name": "r²SCAN", "program": "dft", "known_error": "On alloys and other crystals with few anions or none in our tests, it missed measured formation enthalpies by 0.05 eV per atom and volumes by 1.5% on average. Its competing phases and elements may have used any of our builds. Put on one zero, their energies agreed within 0.13 meV per atom in nine of ten, but about one magnetic run in fifty ended in another state."}, "notes": ["A learned potential took the relaxation's first steps, and DFT finished it. No distortion of lower symmetry was looked for, except any that an order of spins or orbitals brings, so the crystal may be unstable against one.", "The hull is built from a list of measured and predicted phases of these elements, in the same method. Most of those were relaxed by a learned potential and then loosely by DFT, which in a few left the potential's cell as it was.", "In our tests the cohesive energies of 22 transition metals missed by 0.4 eV per atom on average, and a compound carries its elements' errors in proportion.", "The states at the Fermi level are averaged over about 0.1 eV.", "A label such as Pd1 counts that element's sites, in the structure's order.", "The formation energy is relative to fcc Ca, fcc Pd (ferromagnetic in r²SCAN, unlike the real metal; the moments lower that metal by about 10 meV per Pd atom) and diamond Ge.", "Our list of phases has no other structure of this formula, so none was compared."], "values": {"formation_energy_eV_per_atom": -0.713, "energy_above_hull_meV_per_atom": 52, "cohesive_energy_eV_per_atom": 4.29, "band_gap_eV": 0.0, "states_at_fermi_level_per_eV_per_atom": 0.42, "unenhanced_sommerfeld_coefficient_mJ_per_K2_per_mol_of_atoms": 1.0, "density_g_per_cm3": 7.43, "volume_Å3_per_atom": 17.98, "magnetic_order": "none", "dimensions_of_bonding": 3, "is_polar": false, "nearest_neighbours_Å": {"Pd–Ge": 2.55, "Ca–Pd": 2.98}, "neighbours": {"Ca": "8 Pd at 2.98 to 3.40 Å, 7 Ge at 3.05 to 3.56 Å and 3 Ca (1 at 3.44 and 2 at 3.70 Å)", "Pd1": "3 Ge (1 at 2.55 and 2 at 2.57 Å), 4 Pd (2 at 2.85 and 2 at 2.95 Å) and 4 Ca (2 at 2.98 and 2 at 3.21 Å)", "Pd2": "5 Ge (2 at 2.59, 2 at 2.61 and 1 at 2.72 Å), 2 Pd at 2.95 Å and 4 Ca (2 at 3.12, 1 at 3.16 and 1 at 3.40 Å)", "Ge1": "6 Pd (4 at 2.57 and 2 at 2.72 Å) and 6 Ca (4 at 3.33 and 2 at 3.43 Å) [icosahedron]", "Ge2": "5 Pd (1 at 2.55, 2 at 2.59 and 2 at 2.61 Å), 2 Ge at 2.85 Å and 2 Ca at 3.05 Å [2 more Ca at 3.56 Å]"}, "lowest_mixture_of_other_formulas": [{"formula": "Ca5Pd6Ge6", "space_group": "Im-3m", "share_of_atoms": 0.515, "formation_energy_eV_per_atom": -0.825, "structure_is_from": "the Materials Project"}, {"formula": "CaPd5Ge3", "space_group": "Pnma", "share_of_atoms": 0.364, "formation_energy_eV_per_atom": -0.67, "structure_is_from": "OQMD"}, {"formula": "CaPd2Ge", "space_group": "Pnma", "share_of_atoms": 0.121, "formation_energy_eV_per_atom": -0.793, "structure_is_from": "Alexandria"}], "energy_above_that_mixture_meV_per_atom": 52}, "structure": {"cell": {"a": 5.694, "b": 15.198, "c": 7.478}, "sites": [["Ca", "8f", 0, 0.1037, 0.4078], ["Pd", "8e", 0.25, 0.4309, 0.25], ["Pd", "8f", 0, 0.1789, 0.0139], ["Ge", "4a", 0, 0, 0], ["Ge", "8e", 0.25, 0.2633, 0.25]], "relaxed_in": "r²SCAN", "before_relaxation": {"source": "a calculated one from the Alexandria database", "space_group": "Cmce", "cell": {"a": 5.746, "b": 15.313, "c": 7.541}, "sites": [["Ca", "8f", 0, 0.1038, 0.4074], ["Pd", "8e", 0.25, 0.4318, 0.25], ["Pd", "8f", 0, 0.178, 0.0151], ["Ge", "4a", 0, 0, 0], ["Ge", "8e", 0.25, 0.2637, 0.25]]}}, "notes_on_the_results": {"notes": ["The relaxed crystal is itself among the listed phases, one from Alexandria.", "No lower state came from starting with parallel spins."]}, "run_times": {"relaxation_and_ground_state": ["The learned potential PET-MAD, first guess at the structure, which DFT may not use (18 atoms): 14 s on 4 vCPUs (AMD EPYC).", "r²SCAN single point, 2 runs (18 atoms): 10 s (96 k-points, light settings) and 15 s (36 k-points, spin-polarised) on 4 vCPUs (AMD EPYC).", "r²SCAN single point, 3 runs (18 atoms): from 10 s (96 k-points, spin-polarised, light settings) to 14 s (320 k-points) on 16 vCPUs (AMD EPYC), summing to 35 s.", "r²SCAN relaxation (18 atoms, 120 k-points, 5 steps): 19 s on 16 vCPUs (Intel Xeon).", "r²SCAN single point with band energies (18 atoms, 160 k-points, bands at 152 k-points): 34 s on 16 vCPUs (AMD EPYC).", "Together these used 26 vCPU-minutes."]}}